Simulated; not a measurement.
{"material": "amorphous SiO₂/largely crystalline HfO₂ with an oxide layer of 50% Sm and 50% Ti", "family": "dipole layers between amorphous silica and largely crystalline hafnia", "design": {"dopant": "Ti", "codopant": "Sm", "share": 50}, "added_cations_1e14_per_cm2": {"Sm": 3.63, "Ti": 3.63}, "method": "Learned potentials made this structure. NEP89 quenched the two films, and PET-MAD relaxed them, and then, with every mass set to 25 u, melted the middle of the stack at 5000 K, held it at 3200 K for 4.5 ps, cooled it to 1400 K in 9 ps and then to 100 K, and relaxed it. r²SCAN in our DFT code at 500 eV (PAW, Γ point, dipole correction) then relaxed it for up to 12 steps, towards 0.12 eV/Å. Atoms tagged 0 stayed where the potentials put them, and those tagged 2 moved as one body. The undoped stacks' and crystalline oxides' values were calculated beforehand in our DFT code, with the same PAW files. A threshold shift is the vacuum step of a blank, which is the same stack with a layer of HfO₂, less this stack's. The learned potential is poor for open 4f shells, so it melted Y in place of Sm, and only the DFT relaxation tells the two apart. There Sm is trivalent, with its 4f electrons held in the core, so their levels are left out of the gap.", "check_against_measurements": "This method missed its check: for six elements, differences between mean shifts were 0.32 V off, where 0.25 was allowed and predicting no change gives 0.44. That supports a large change's direction, and not its size. The other quantities are unchecked. No measured shift was compared for Sm. Measured with Ti alone, in other stacks: about +0.25 V for 1 nm of its oxide (Maeng et al., Applied Physics Letters 96, 082905, 2010).", "limits": "There is no silicon channel, gate metal or fixed charge, and the layer was put at the interface by hand. The potentials have no explicit long-range electrostatics. PET-MAD's energies favour large dipoles more than r²SCAN's do, so it probably exaggerates differences between layers. The slab's free faces can set its gap. The melt's height is fixed by an assumed volume for each oxide, which the added thickness mostly repeats.", "note": "This is one small glass. Its step scatters from glass to glass by 0.6 to 1.2 V, depending on the layer, so only the mean of many is a prediction. A state's shares are as our DFT code divides it among the atoms, and another division would give other shares.", "caution": "Some of these results are doubtful; see the notes after them.", "zero_of_the_shifts": "The blank only adds HfO₂ to HfO₂, which should shift nothing, yet its vacuum step lies 0.26 ± 0.05 V from that of the stack with no layer, for an unknown cause. So the zero of these shifts is unsure by about that much, and those from the blank were mostly more negative than the measured ones. This layer's mean shift is negative from the blank and positive from the stack with no layer, so the calculation doesn't show which way it moves a threshold.", "threshold_shift_of_all_cells_V": {"mean": -0.202, "standard_error": 0.065, "cells": 126, "mean_from_the_stack_with_no_layer": 0.062}, "r2SCAN": {"vacuum_step_hafnia_less_silica_eV": -1.832, "slab_gap_eV": 2.852, "highest_filled_state_shares": {"O": 0.96, "Si": 0.03, "Hf": 0.0, "Ti": 0.0, "Sm": 0.01}, "lowest_empty_state_shares": {"O": 0.19, "Si": 0.0, "Hf": 0.02, "Ti": 0.78, "Sm": 0.0}, "threshold_shift_V": 0.137, "largest_force_left_eV_per_angstrom": 0.114, "dopants": {"Sm": {"effective_coordination_number": 5.06, "oxygen_bond_angstrom": 2.336, "share_of_its_oxygens_on_Si": 0.56, "share_of_its_oxygens_on_Hf": 0.39}, "Ti": {"effective_coordination_number": 4.16, "oxygen_bond_angstrom": 1.859, "share_of_its_oxygens_on_Si": 0.4, "share_of_its_oxygens_on_Hf": 0.4}}, "Si_O_Si_bridges": 40, "oxygens_on_one_Si": 16, "O_O_bonds": 0}, "structure_from_the_learned_potentials": {"cell_angstrom": [10.5, 10.5, 29.0], "elements": "O O O O O Si Si O O O O O O O Si O O Si O O O Si Si Si Si O O Si O O O Si O Si O O O O O O O Si O O O Si O Si O O Si Si O O Si O Si O O Si Si O O O Si O Si O O Si O Si O O O O Hf Hf O Hf Hf O O O O O O O O Hf O O Hf Hf O Hf O Hf Hf O O O Hf O Hf Hf O Hf O Hf O O O O Hf O Hf Hf O Hf O Hf O Hf O O O O O O O O O O O O O O O Hf Hf Hf O O O O O Ti Ti Ti O Ti O O Sm O O O O O O O Sm Sm Sm O", "tags": "0001000011000001111000010111010011111001001001101011111011010011100111102112122122111112222121222111112112221121221212221112111222121122212121121111111111111111111111", "positions_angstrom": [[8.595, 2.858, 5.162], [7.49, 2.323, 7.472], [4.572, 2.184, 7.757], [4.794, 6.454, 11.417], [8.938, 7.068, 8.414], [7.246, 3.088, 6.063], [4.482, 1.883, 6.168], [7.182, 4.684, 6.346], [7.392, 4.452, 11.796], [3.624, 0.877, 9.665], [0.291, 10.341, 7.827], [3.583, 8.041, 5.71], [9.866, 8.601, 6.12], [5.073, 6.066, 6.274], [10.054, 2.414, 5.764], [10.219, 5.047, 11.946], [6.362, 5.08, 14.88], [5.097, 1.618, 9.286], [3.461, 4.826, 9.828], [5.875, 2.416, 5.483], [7.478, 7.368, 6.312], [3.532, 6.531, 6.314], [8.811, 2.454, 8.394], [5.298, 7.958, 10.994], [6.568, 6.095, 6.849], [8.377, 3.519, 9.558], [1.776, 9.561, 10.094], [3.799, 5.131, 11.394], [2.935, 6.519, 7.835], [2.259, 5.461, 12.028], [10.207, 0.818, 5.426], [3.209, 9.513, 6.298], [2.613, 9.95, 19.979], [0.577, 9.107, 11.042], [0.478, 10.114, 12.279], [3.028, 10.152, 13.337], [9.096, 1.156, 9.306], [2.65, 5.409, 5.501], [6.499, 6.269, 8.47], [6.089, 0.494, 9.869], [4.184, 0.282, 5.922], [2.167, 3.931, 6.042], [1.05, 5.71, 9.653], [8.343, 9.506, 7.939], [10.048, 2.59, 7.374], [7.65, 6.94, 9.431], [10.189, 4.197, 18.218], [9.527, 10.202, 8.836], [8.487, 6.383, 10.665], [0.786, 3.398, 5.338], [4.049, 8.2, 16.285], [4.095, 0.145, 14.474], [9.734, 9.285, 10.143], [4.161, 8.739, 10.211], [0.898, 5.982, 11.254], [2.064, 4.099, 7.676], [3.223, 9.818, 9.452], [5.698, 8.61, 12.425], [1.741, 9.798, 5.702], [8.617, 5.494, 11.978], [8.673, 8.107, 7.144], [3.147, 9.31, 7.9], [0.671, 7.554, 11.494], [4.408, 4.054, 12.375], [8.896, 0.002, 15.008], [3.262, 2.797, 5.637], [2.335, 5.307, 8.747], [6.7, 8.051, 10.153], [5.766, 2.998, 9.998], [7.242, 3.168, 10.739], [8.052, 9.98, 13.763], [0.245, 10.005, 6.236], [3.879, 2.778, 23.771], [2.835, 4.049, 18.342], [5.665, 4.805, 18.335], [1.437, 2.777, 23.832], [8.484, 0.774, 19.635], [2.586, 4.526, 23.406], [9.087, 8.026, 21.817], [9.598, 2.942, 16.628], [10.498, 6.276, 22.307], [9.127, 9.781, 23.768], [2.526, 6.166, 19.739], [10.351, 5.889, 20.18], [3.899, 8.374, 17.898], [5.18, 9.443, 20.197], [0.614, 6.433, 14.275], [9.127, 2.78, 23.77], [6.685, 2.778, 23.824], [2.586, 1.026, 23.405], [6.366, 1.029, 22.006], [4.966, 6.665, 20.138], [7.832, 4.528, 23.399], [1.133, 4.492, 19.462], [1.437, 9.774, 23.83], [10.5, 2.778, 22.301], [9.089, 1.034, 21.814], [3.026, 2.622, 16.634], [4.351, 0.793, 19.691], [6.346, 0.919, 18.911], [7.482, 6.279, 20.4], [4.959, 6.919, 15.888], [2.586, 8.025, 23.407], [3.273, 3.895, 15.079], [1.093, 0.678, 19.131], [5.248, 6.278, 22.297], [6.362, 4.529, 22.008], [7.833, 8.027, 23.399], [2.495, 8.144, 15.771], [4.165, 4.816, 19.639], [3.839, 1.029, 21.82], [10.132, 7.574, 16.543], [6.686, 6.279, 23.823], [3.879, 9.781, 23.777], [6.743, 7.955, 19.794], [3.838, 8.032, 21.82], [3.34, 8.056, 19.762], [7.836, 1.029, 23.397], [1.114, 1.027, 22.016], [0.002, 9.776, 22.301], [7.671, 3.746, 17.03], [8.641, 4.955, 19.543], [0.812, 2.645, 20.168], [5.248, 2.778, 22.298], [4.898, 2.831, 20.05], [7.947, 2.916, 19.632], [7.78, 7.228, 15.668], [1.112, 4.529, 22.02], [1.439, 6.276, 23.838], [3.882, 6.278, 23.774], [10.269, 10.2, 20.205], [6.687, 9.779, 23.825], [6.528, 7.668, 17.843], [3.002, 1.382, 18.388], [9.084, 4.534, 21.815], [3.835, 4.532, 21.817], [9.127, 6.277, 23.779], [8.397, 6.132, 17.893], [1.114, 8.022, 22.018], [6.34, 2.833, 18.197], [5.248, 9.779, 22.302], [6.669, 5.752, 16.766], [1.222, 2.161, 13.336], [6.364, 8.029, 22.008], [1.071, 9.831, 17.619], [8.408, 6.356, 13.337], [0.093, 10.102, 14.922], [0.89, 8.866, 16.188], [9.58, 6.298, 14.994], [8.346, 8.172, 17.305], [4.742, 9.396, 15.357], [1.374, 0.458, 13.605], [9.734, 4.507, 15.255], [1.058, 2.823, 16.223], [6.341, 7.209, 14.035], [8.142, 9.227, 19.074], [3.044, 0.966, 15.43], [8.466, 9.712, 16.389], [8.881, 1.575, 15.356], [5.263, 1.044, 13.782], [7.592, 2.002, 11.759], [5.095, 2.57, 16.651], [1.315, 4.188, 14.159], [5.229, 3.352, 14.225], [6.692, 0.178, 12.09], [9.716, 1.363, 18.226]]}, "structure_after_r2SCAN": {"cell_angstrom": [10.5, 10.5, 29.0], "elements": "O O O O O Si Si O O O O O O O Si O O Si O O O Si Si Si Si O O Si O O O Si O Si O O O O O O O Si O O O Si O Si O O Si Si O O Si O Si O O Si Si O O O Si O Si O O Si O Si O O O O Hf Hf O Hf Hf O O O O O O O O Hf O O Hf Hf O Hf O Hf Hf O O O Hf O Hf Hf O Hf O Hf O O O O Hf O Hf Hf O Hf O Hf O Hf O O O O O O O O O O O O O O O Hf Hf Hf O O O O O Ti Ti Ti O Ti O O Sm O O O O O O O Sm Sm Sm O", "tags": "0001000011000001111000010111010011111001001001101011111011010011100111102112122122111112222121222111112112221121221212221112111222121122212121121111111111111111111111", "positions_angstrom": [[8.595, 2.858, 5.162], [7.49, 2.323, 7.472], [4.572, 2.184, 7.757], [4.849, 6.428, 11.407], [8.938, 7.068, 8.414], [7.246, 3.088, 6.063], [4.482, 1.883, 6.168], [7.182, 4.684, 6.346], [7.356, 4.503, 11.723], [3.694, 0.825, 9.699], [0.291, 10.341, 7.827], [3.583, 8.041, 5.71], [9.866, 8.601, 6.12], [5.073, 6.066, 6.274], [10.054, 2.414, 5.764], [10.242, 4.994, 11.833], [6.544, 4.818, 14.757], [5.112, 1.609, 9.235], [3.479, 4.833, 9.796], [5.875, 2.416, 5.483], [7.478, 7.368, 6.312], [3.532, 6.531, 6.314], [8.811, 2.454, 8.394], [5.283, 7.945, 10.952], [6.568, 6.095, 6.849], [8.334, 3.449, 9.617], [1.76, 9.54, 10.062], [3.815, 5.128, 11.35], [2.935, 6.519, 7.835], [2.291, 5.511, 11.975], [10.207, 0.818, 5.426], [3.209, 9.513, 6.298], [2.682, 9.694, 19.8], [0.576, 9.109, 11.038], [0.506, 10.126, 12.254], [3.101, 9.883, 13.119], [9.099, 1.153, 9.32], [2.65, 5.409, 5.501], [6.499, 6.269, 8.47], [6.225, 0.536, 9.651], [4.184, 0.282, 5.922], [2.167, 3.931, 6.042], [1.05, 5.732, 9.624], [8.343, 9.506, 7.939], [10.048, 2.59, 7.374], [7.648, 6.951, 9.415], [10.31, 3.969, 18.012], [9.527, 10.202, 8.836], [8.491, 6.413, 10.646], [0.786, 3.398, 5.338], [4.09, 7.892, 16.136], [4.216, -0.194, 14.241], [9.696, 9.312, 10.173], [4.139, 8.668, 10.147], [0.905, 5.996, 11.221], [2.064, 4.099, 7.676], [3.218, 9.796, 9.444], [5.684, 8.621, 12.353], [1.741, 9.798, 5.702], [8.652, 5.456, 11.901], [8.673, 8.107, 7.144], [3.147, 9.31, 7.9], [0.643, 7.553, 11.481], [4.387, 4.025, 12.308], [9.064, -0.191, 14.834], [3.262, 2.797, 5.637], [2.335, 5.307, 8.747], [6.71, 8.088, 10.129], [5.688, 3.021, 9.947], [7.114, 3.183, 10.741], [8.324, 9.771, 13.538], [0.245, 10.005, 6.236], [3.925, 2.521, 23.568], [2.927, 3.77, 18.152], [5.738, 4.524, 18.14], [1.483, 2.52, 23.629], [8.571, 0.549, 19.43], [2.633, 4.269, 23.203], [9.133, 7.769, 21.614], [9.731, 2.731, 16.42], [10.544, 6.019, 22.104], [9.174, 9.524, 23.565], [2.606, 5.913, 19.518], [10.417, 5.627, 19.983], [3.974, 8.173, 17.725], [5.242, 9.173, 20.004], [0.622, 6.391, 14.175], [9.173, 2.524, 23.567], [6.732, 2.522, 23.622], [2.632, 0.769, 23.202], [6.412, 0.772, 21.804], [5.037, 6.411, 19.942], [7.879, 4.271, 23.196], [1.226, 4.241, 19.275], [1.483, 9.518, 23.627], [10.546, 2.521, 22.098], [9.135, 0.778, 21.611], [3.183, 2.344, 16.425], [4.428, 0.525, 19.485], [6.442, 0.65, 18.742], [7.559, 6.006, 20.175], [4.973, 6.578, 15.79], [2.632, 7.768, 23.204], [3.501, 3.643, 14.964], [1.172, 0.422, 18.922], [5.294, 6.022, 22.094], [6.408, 4.272, 21.805], [7.879, 7.77, 23.196], [2.549, 7.808, 15.618], [4.248, 4.553, 19.433], [3.885, 0.772, 21.617], [10.141, 7.404, 16.423], [6.732, 6.022, 23.62], [3.925, 9.524, 23.574], [6.825, 7.702, 19.622], [3.884, 7.775, 21.618], [3.4, 7.802, 19.574], [7.882, 0.772, 23.194], [1.161, 0.77, 21.813], [0.048, 9.519, 22.098], [7.811, 3.495, 16.936], [8.725, 4.704, 19.3], [0.864, 2.396, 19.97], [5.295, 2.521, 22.096], [4.971, 2.565, 19.855], [8.047, 2.642, 19.475], [7.786, 7.073, 15.526], [1.159, 4.272, 21.817], [1.485, 6.019, 23.635], [3.928, 6.022, 23.571], [10.342, 9.96, 20.001], [6.733, 9.522, 23.622], [6.586, 7.427, 17.688], [3.078, 1.115, 18.196], [9.13, 4.277, 21.612], [3.881, 4.275, 21.614], [9.174, 6.021, 23.576], [8.491, 5.906, 17.666], [1.16, 7.766, 21.816], [6.435, 2.562, 18.023], [5.294, 9.522, 22.099], [6.752, 5.506, 16.614], [1.506, 2.041, 13.158], [6.41, 7.772, 21.806], [1.184, 9.541, 17.448], [8.47, 6.263, 13.275], [0.249, 9.943, 14.832], [0.961, 8.604, 16.006], [9.609, 6.134, 14.905], [8.366, 8.007, 17.117], [4.8, 9.021, 15.135], [1.565, 0.357, 13.546], [9.865, 4.331, 15.109], [1.199, 2.565, 16.041], [6.272, 6.998, 13.881], [8.203, 8.989, 18.885], [3.155, 0.665, 15.192], [8.528, 9.557, 16.196], [9.01, 1.397, 15.113], [5.421, 0.673, 13.626], [7.173, 2.106, 11.941], [5.245, 2.208, 16.484], [1.526, 4.089, 14.037], [5.528, 3.006, 13.927], [7.032, -0.063, 11.791], [9.81, 1.124, 18.007]]}, "notes_on_the_results": {"known_limit": "Where our DFT code holds a lanthanide's 4f shell in the core, it uses pslibrary's PAW files with an added f projector. That projector was set by agreement with VASP, so a repeat in VASP isn't wholly independent. "}, "run_times": ["melt and quench of 2 cells with the learned potential PET-MAD, 64 runs (166 atoms): 2,433 to 7,972 s each on 4 vCPUs (AMD EPYC, Intel Xeon).", "r²SCAN relaxation in our DFT code, 128 runs (166 atoms): 126 to 1,040 s each on 16 vCPUs (AMD EPYC, Intel Xeon).", "HSE06 single point in our DFT code, 4 runs (166 atoms): 474 to 921 s each on 16 vCPUs (AMD EPYC)."]}